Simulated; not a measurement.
{"step": "Ir(C2H4)2(Cp)* → Ir(cyclo[CCHCHCHCH])(C2H4)2* + H*", "covered_by": "NH*, 9 in the cell, or 5.6 a nm²", "abbreviations": {"Cp": "cyclopentadienyl, C5H5"}, "face": "Ir(111)", "about": "Part of a network of reactions for the thermal atomic layer deposition of Ir on itself. The slab was cut from the crystal at rev-vdW-DF2's lattice (a = 3.859 Å), and is 11.1 Å thick, with its lowest 67% of atoms held. In rev-vdW-DF2's tests of this slab with Cl, CO and an adatom, a finer k-mesh than the energies' moved an energy of adsorption by up to 0.02 eV (1.0%), a wider cell (where the site was the same) by 0.05 eV (2.3%), and more held layers by 0.06 eV (2.9%), where the percentages are of those energies' mean size.", "method": "Plane-wave PAW DFT in our DFT code. rev-vdW-DF2 made the structures and vibrations, from starts that learned potentials proposed, and r²SCAN+rVV10, optB88-vdW and RPBE are single points on those structures. optB88-vdW is close kin to rev-vdW-DF2, so their agreement shows little. RPBE has no dispersion, so it binds large fragments too weakly, to the slab and to each other. A star marks what is adsorbed. Energies are electronic, with no zero-point energy unless they say so. PET-MAD ran with D3 dispersion. The slab is Ir150, with its lowest 100 atoms held, in a cell of 1.61 nm² by 32.5 Å, with a dipole correction. Its k-mesh is 2×2 shifted for structures and 3×3 shifted for energies, which are extrapolated from a Gaussian smearing of 0.2 eV. Each energy had a search for lower electronic states. rev-vdW-DF2's also tested for a magnet, and the other methods have spin only where it found one. In a bond or a structure the slab's atoms are marked (s) and the layer's (l), and z is from the slab's highest atom under the layer alone. Atoms count as bonded within 1.22 times the sum of their covalent radii plus 0.1 Å, and hollows of different stacking aren't told apart. Wavenumbers are with the slab held still, so by the reduced mass the stretch of a bond to one of its atoms is too low, by up to about half where that atom is much the lighter. The layer is held still too, so the stretch of a heavy atom's bond to one of its light atoms can be several times too low. The layer's copies are spectators, and whatever the equation names is added to them. Every structure has that same count, which stay whole on the slab but are arranged anew, and its energy is taken against the layer alone, as its own search arranged it, which needn't be the lowest way. What is added can squeeze the spectators into the rest of a small cell, which can cost more than on a wide face at this coverage. Only a metal atom that is added, bare or in a complex, may bond to spectators, and not if one of its ligands is their like. Any other bond to one counts as another species, and so as another step. Whether such a layer would form, or last at a process's temperature, isn't tested here. Each reactant and product is at its lowest found, in a cell of its own with the whole layer. But Ir(C2H4)2(Cp)* was sought by landing the free molecule, so a lower form may lie behind a barrier. A path may pass through such a form, and the values still count from the given one.", "the_layer_alone_in_rev-vdW-DF2": {"copies_by_their_bonds": {"N to 3 Ir": 9}}, "search": "The learned potential PET-MAD began 18 scans and 40 guesses with the bonds half made, tried tops in 64 further arrangements of the spectators, and refined the lowest. DFT tried 3 of its lowest paths, and a lower one may exist. Moves between sites, of the spectators too, are taken to be faster than the step.", "known_errors": ["Against 15 barriers of small molecules on Ru, Rh, Ir and NiAl, derived from measurements (three are those of functionals that match molecular beams, one of them RPBE), the mean absolute error was 0.41 eV (46% of the mean size) in rev-vdW-DF2, 0.50 (55%) in r²SCAN+rVV10, 0.35 (39%) in optB88-vdW and 0.16 (18%) in RPBE. On average rev-vdW-DF2 put the 7 from the gas 0.56 eV (77%) too low, the 5 splittings on the surface 0.29 eV (31%) too low and the 3 recombinations 0.28 eV (22%) too high. In rev-vdW-DF2, 29 differences between them of over 0.2 eV (0.87 on average) were 58% off, and 86% had the right sign. So rev-vdW-DF2 missed our pass mark (0.2 eV and 25%, with differences under 50% off and 85% right in sign). RPBE met it. Trends between faces are barely tested. No measured case had a halogen, a precursor or a large ligand, or was on Mo or a silicide.", "In all 26 whole reactions that were checked against tabulated enthalpies (of metal halides, carbonyls and RuO₄), all four methods put the way from the gaseous precursor to the film too far uphill, by a mean 1.6 to 1.9 eV a molecule (47% to 57% of the mean size). Their spread doesn't show this error, and how it's shared among the steps is unknown.", "That check is of clean faces. Among spectators only two values were checked, water's binding among O on Ru and CO's barrier to burning among O on Rh (with 0.44 of a layer, against the measured 0.5), and the mean absolute error was 0.18 eV (20% of the mean size) in rev-vdW-DF2, 0.33 (37%) in r²SCAN+rVV10, 0.18 (21%) in optB88-vdW and 0.27 (30%) in RPBE. These are too few for a pass.", "A lower arrangement may exist. A fragment that is no step's reactant has seldom had such a start.", "Of 161 random states and tops on covered faces, a search twice as long from another seed found one lower by over 0.1 eV for 29 (18%), by 1.12 eV at most, and only a higher one for 25. It found one for 1 of the 2 that had none.", "In 14 random cases with no spin in the narrower cells, VASP's r²SCAN+rVV10 gave the saddles' heights over their two ends within 0.008 eV of this program's on average (1.0% of their mean size), and 0.04 eV at worst."], "outcome": "The top is a saddle that was converged on DFT's forces, with a negative curvature along its mode. DFT relaxations from its two sides gave the structures before and after it. Those could stop at 0.05 eV/Å, so either may be a shelf and no true minimum.", "top_above_the_reactants_eV": {"covered": {"rev-vdW-DF2": 0.65, "r²SCAN+rVV10": 0.51, "optB88-vdW": 0.77, "RPBE": 1.3, "range": "0.79 eV, 98% of their mean size (0.26 eV without RPBE)"}}, "top_above_the_free_molecule_eV": {"covered": {"rev-vdW-DF2": -0.27, "r²SCAN+rVV10": -0.61, "optB88-vdW": -0.32, "RPBE": 1.44, "range": "2.05 eV, 311% of their mean size (0.34 eV without RPBE)", "signs": "differ, but only by RPBE's"}}, "rates": {"about": "By transition-state theory, at kT/h over the highest in free energy of the top and the two sides, with no tunnelling, diffusion or count of equivalent paths. Where two fragments meet, a constant is per site, and is to be multiplied by both coverages. The adsorbate's atoms vibrate harmonically on a rigid slab, with imaginary modes and those under 50 cm⁻¹ raised to that, which understates the entropy of what is loosely bound. They leave out the layer's own vibrations and the entropy of its arrangements. The products apart have no energy here, so no rise to them is counted.", "°C": [200, 300, 400], "forward": {"rev-vdW-DF2_zero_point_change_to_the_top_eV": -0.18, "rev-vdW-DF2_prefactor_over_the_top_at_300_°C_per_s": "1.1e+12", "log10_rate_constant_per_s": {"rev-vdW-DF2": [7.0, 8.0, 8.6], "r²SCAN+rVV10": [8.5, 9.2, 9.6], "optB88-vdW": [5.7, 6.9, 7.7], "RPBE": [0.1, 2.2, 3.7], "range": [8.4, 7.0, 5.9], "range_without_RPBE": [2.8, 2.3, 1.9]}}, "from_the_gas": {"about": "Of an ideal gas that is trapped at every collision, and then either leaves or takes this step, on 15 sites a nm². It assumes a free way to where the path begins, which may be a ready hole in the layer, so the real chance may be orders of magnitude lower.", "collisions_per_site_and_s_at_10_Pa": [4600.0, 4100.0, 3800.0], "log10_chance_per_collision_if_the_way_in_is_free": {"rev-vdW-DF2": [-1.8, -2.3, -2.7], "r²SCAN+rVV10": [0.0, -0.1, -0.4], "optB88-vdW": [-1.2, -1.9, -2.3], "RPBE": [-19.9, -17.3, -15.5], "range": [19.9, 17.2, 15.1], "range_without_RPBE": [1.8, 2.2, 2.3]}}}, "in_rev-vdW-DF2": {"apart": {"Ir(C2H4)2(Cp)*": "it lies clear of the slab"}, "along_the_path": {"before": {"eV_against_the_top_on_the_structures_mesh": -0.66, "parting_C14–H15_Å": 1.09, "bonded": "it lies clear of the slab"}, "top": {"eV_against_the_top_on_the_structures_mesh": 0.0, "parting_C14–H15_Å": 1.47, "bonded": "C to 1 Ir; H to 1 Ir"}, "after": {"eV_against_the_top_on_the_structures_mesh": -0.44, "parting_C14–H15_Å": 2.81, "bonded": "C to 1 Ir; H to 2 Ir"}}, "at_the_top": {"bonds_to_the_slab_Å": {"C14–Ir(s)": [2.12], "H15–Ir(s)": [1.73]}, "own_bonds_Å": {"Ir1–C2": 2.12, "Ir1–C5": 2.12, "C2–C5": 1.44, "Ir1–C8": 2.13, "Ir1–C11": 2.11, "C8–C11": 1.44, "Ir1–C14": 2.31, "Ir1–C16": 2.22, "C14–C16": 1.45, "Ir1–C18": 2.29, "C16–C18": 1.43, "Ir1–C20": 2.28, "C18–C20": 1.42, "Ir1–C22": 2.23, "C14–C22": 1.45, "C20–C22": 1.44}, "bader_charge_e": -0.09, "bader_charges_e": {"Ir1": 0.58, "C2": -0.1, "C5": -0.12, "C8": -0.11, "C11": -0.1, "C14": -0.18, "C16": -0.11, "C18": -0.1, "C20": -0.1, "C22": -0.12}, "work_function_eV": {"the_layer_alone": 3.64, "with_it": 3.59}, "wavenumbers_cm-1": "705i 29 34 48 60 79 139 160 197 215 215 223 265 309 337 364 449 457 497 527 547 581 583 763 773 783 804 808 808 820 832 864 882 883 899 948 964 975 982 990 1002 1039 1096 1149 1156 1161 1169 1171 1260 1301 1357 1394 1425 1427 1436 1464 1474 2984 2994 2998 3001 3055 3057 3077 3080 3122 3131 3143 3170", "to_the_nearest_spectators_Å": ["H17–H(l) 2.01", "H12–H(l) 2.02", "H7–H(l) 2.45"], "structure_Å": "Ir1 0.00 0.00 3.85; C2 -1.43 1.12 4.94; H3 -1.00 1.96 5.49; H4 -2.10 0.49 5.55; C5 -1.68 1.26 3.53; H6 -1.43 2.19 3.01; H7 -2.50 0.71 3.06; C8 1.48 1.08 4.93; H9 1.16 1.46 5.90; H10 2.42 0.52 4.98; C11 1.14 1.78 3.73; H12 1.82 1.82 2.87; H13 0.52 2.68 3.81; C14 0.12 -1.50 2.11; H15 0.03 -0.26 1.32; C16 -1.04 -1.74 2.95; H17 -2.06 -1.66 2.60; C18 -0.62 -2.17 4.25; H19 -1.28 -2.45 5.08; C20 0.79 -2.09 4.29; H21 1.42 -2.32 5.15; C22 1.25 -1.64 3.00; H23 2.30 -1.58 2.70; Ir(s) 0.11 -1.36 -0.01; H(l) -3.94 -2.20 2.14; H(l) 2.90 0.29 2.11; H(l) -3.83 2.56 2.15"}}, "notes": ["On the clean face's lowest proposed path DFT found no saddle, as it only falls towards the products, so there is no top to compare.", "Ir(C2H4)2(Cp)* is bound differently on the clean face (C to 1 Ir), so the two faces' values are of unlike states.", "In RPBE the reactant lies above the free molecule at this structure, so barriers and rates from that state mean little there."], "notes_on_the_results": {"doubts": ["The top is taken against the reactant's rearranged layer too."]}, "run_times": ["a search for a fragment's layers with the learned potential PET-MAD (200 atoms): 5,851 s on 16 vCPUs (AMD EPYC).", "anneals by molecular dynamics, and relaxations with a learned potential, and not DFT (168 atoms): 184 s on one shared H100.", "relaxations with a learned potential, and not DFT (168 atoms): 2 s on one shared H100.", "rev-vdW-DF2 relaxation of a slab in our DFT code, 5 runs (168 atoms): 226 to 757 s each on 16 vCPUs (AMD EPYC, Intel Xeon).", "a run of our DFT code that needed more memory, 4 runs (168 to 191 atoms): 299 to 376 s each on 16 vCPUs (AMD EPYC, Intel Xeon).", "rev-vdW-DF2 single point on a slab in our DFT code, with a search for lower electronic states, 3 runs (168 atoms): 781 to 1,170 s each on 32 vCPUs (AMD EPYC).", "a search for a fragment's poses with the learned potential PET-MAD (173 atoms): 1,392 s on 16 vCPUs (AMD EPYC).", "a search for a step's saddles with the learned potential PET-MAD, 2 runs (173 to 191 atoms): 2,636 to 2,864 s each on 16 vCPUs (AMD EPYC).", "a search for a fragment's poses among spectators with the learned potential PET-MAD (191 atoms): 1,014 s on 16 vCPUs (Intel Xeon).", "rev-vdW-DF2 search for a saddle and its ends in our DFT code, with the learned potential PET-MAD choosing the steps (191 atoms): 4,499 s on 16 vCPUs (AMD EPYC).", "r²SCAN+rVV10 single point on a slab in our DFT code, with a search for lower electronic states, 3 runs (168 to 191 atoms): 624 to 1,120 s each on 16 vCPUs (AMD EPYC).", "optB88-vdW single point on a slab in our DFT code, with a search for lower electronic states, 3 runs (168 to 191 atoms): 313 to 396 s each on 16 vCPUs (AMD EPYC, Intel Xeon).", "RPBE single point on a slab in our DFT code, with a search for lower electronic states, 3 runs (168 to 191 atoms): 203 to 359 s each on 16 vCPUs (AMD EPYC, Intel Xeon).", "rev-vdW-DF2 single point on a slab in our DFT code, with a search for lower electronic states, 2 runs (168 atoms): 105 to 224 s each on 16 vCPUs (AMD EPYC, Intel Xeon).", "a run of our DFT code that needed more memory (191 atoms): 951 s on 32 vCPUs (AMD EPYC).", "rev-vdW-DF2 single point on a slab in our DFT code, with a search for lower electronic states (191 atoms): 952 s on 60 vCPUs (AMD EPYC).", "rev-vdW-DF2 force constants of an adsorbate by finite differences in our DFT code, 4 runs (191 atoms): 2,264 to 7,551 s each on 16 vCPUs (AMD EPYC, Intel Xeon)."]}